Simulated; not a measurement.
{"material": "amorphous Al₀.₉Mg₀.₁O₁.₄₅ on monolayer MoSe₂", "family": "amorphous insulators on monolayer channels", "design": {"channel": "MoSe2", "host": "Al", "guest": "Mg", "share": 0.1, "nitrogen": 0}, "what": "one periodic stack of amorphous Al₀.₉Mg₀.₁O₁.₄₅ and monolayer MoSe₂, with two interfaces", "formula": "Al54Mg6Mo12H8O91Se24", "method": "A stack is periodic, with one perfect trigonal prismatic sheet of 12 formula units between the two faces of a film of the insulator. The film was melted and quenched alone by the learned potential PET-MAD, with every mass set to 25 u, and four hydrogens on each face, which extra anions balance (two H₂O in an oxide). Restraints kept it within 21 Å, the anions apart, and each hydrogen on an anion near its face. That potential, with D3's dispersion, laid the sheet on the film and set the stack's height. Then r²SCAN+rVV10 relaxed its atoms for up to about eight steps at Γ, and r²SCAN at one other k-point lined up the sheet and the film's middle by the potentials at their atoms. The insulator's edges are medians over 6 cells of the glass alone, which PET-MAD quenched and r²SCAN relaxed. They are from PBE0 with 1/ε∞ of exact exchange, in one snapshot of PET-MAD's zero-point and 300 K vibrations. The sheet is cut from the 2H crystal, as r²SCAN+rVV10 relaxes that. Its edges are the free sheet's in HSE06, each moved as spin–orbit coupling moves r²SCAN's. The code is our DFT code, but for the crystal, the spin–orbit shifts and the glass's ε∞, which are VASP's.", "check_against_measurements": {"summary": "This method failed its check, against 20 barriers for holes by photoemission on MoS₂ and WS₂ of one or more layers. A change of insulator was 1.31 eV off (root mean square), where 0.5 was allowed and predicting no change gives 1.28. The values were 1.0 eV off, and the worst, one each of TiO₂ and ZnO, 2.5 eV. Three changes of channel on silica were 0.95 eV off, against 0.57. Six conduction edges by internal photoemission were from 0.4 eV too low to 1.4 eV too high. These figures are from before hydrogen was tethered to the anions in the melt. The channel's gap, which the barrier for electrons subtracts, is unchecked, as are the density, the permittivity and the bonds.", "properties": {}}, "caveats": ["The barriers rest on the dipoles of the film's faces, which the potential and the assumed amount of hydrogen set, and the standard errors leave that out. The potential feels no long-range field, and nothing keeps a film unpolarised. So a stack's barriers are for the film's middle, between faces whose own can differ by 2 eV. An insulator that is grown on a sheet may meet it quite differently, and its screening of the sheet's gap isn't included.", "A stack has a gap if r²SCAN gives it over 0.3 eV at its one k-point. The others are averaged in, and the mean is unsound if they are the majority.", "By our own rule, a cell is partly crystallised if its cations' strongest Bragg peak is over half a perfect crystal's. Glassy ones have 0.15 to 0.4 of it, and some lie between.", "The hybrid's gaps of these glasses can miss those of real films by about 2 eV either way. Silica's is 9.9 eV against a measured 8.9 (Afanas'ev and Stesmans, 2000).", "The quick quench leaves defects in some films, such as molecules of water, or silicon with under four anions."], "this_stack": {"electron_barrier_ev": 2.068, "hole_barrier_ev": 3.214, "r2scan_gap_at_one_k_point_ev": 1.984}, "mean_of_all_stacks": {"electron_barrier_ev": 1.892, "hole_barrier_ev": 3.392, "percent_with_a_gap": 100.0}, "partly_crystallised": false, "strongest_bragg_peak_of_the_cations": 0.175, "closest_pair_across_without_hydrogen": {"atoms": "Se–O", "angstrom": 2.95}, "hydrogens_on_no_anion": 0, "oxygens_with_two_or_more_hydrogens": 0, "quench_ps": 14.4, "structure_from_learned_potential": {"lattice_angstrom": [[11.46, 0.0, 0.0], [-5.73, 9.924, 0.0], [0.0, 0.0, 25.935]], "sites_fractional": [["Mo", 0.1705, 0.7057, 0.0643], ["Se", 0.8376, 0.372, 0.9992], ["Se", 0.8362, 0.371, 0.1271], ["Mo", 0.337, 0.0385, 0.0636], ["Se", 0.0044, 0.7054, 0.0001], ["Se", 0.0026, 0.7041, 0.1273], ["Mo", 0.1689, 0.2048, 0.0639], ["Se", 0.8371, 0.8712, 0.9993], ["Se", 0.8361, 0.8724, 0.1269], ["Mo", 0.3356, 0.5386, 0.0643], ["Se", 0.004, 0.2053, 0.9993], ["Se", 0.0024, 0.2044, 0.1276], ["Mo", 0.5032, 0.8725, 0.0633], ["Se", 0.1698, 0.54, 0.0008], ["Se", 0.1688, 0.5376, 0.1281], ["Mo", 0.5029, 0.371, 0.063], ["Se", 0.1688, 0.038, 0.0003], ["Se", 0.1697, 0.0382, 0.1277], ["Mo", 0.6707, 0.7054, 0.0635], ["Se", 0.3352, 0.3727, 0.0008], ["Se", 0.3367, 0.3716, 0.1276], ["Mo", 0.8373, 0.0385, 0.063], ["Se", 0.5029, 0.7048, 0.0002], ["Se", 0.5034, 0.7055, 0.1271], ["Mo", 0.6703, 0.2056, 0.0627], ["Se", 0.3359, 0.8718, 0.9998], ["Se", 0.3378, 0.8728, 0.1277], ["Mo", 0.837, 0.5378, 0.0635], ["Se", 0.5025, 0.2044, 0.999], ["Se", 0.5046, 0.2058, 0.1264], ["Mo", 0.0026, 0.8712, 0.0639], ["Se", 0.6706, 0.5383, 0.9994], ["Se", 0.6685, 0.5368, 0.1263], ["Mo", 0.0032, 0.3713, 0.0636], ["Se", 0.6698, 0.0381, 0.9991], ["Se", 0.6709, 0.0398, 0.1262], ["O", 0.2406, 0.3119, 0.4091], ["Mg", 0.4154, 0.7019, 0.5236], ["Al", 0.1807, 0.5638, 0.7192], ["O", 0.0033, 0.3841, 0.4047], ["O", 0.3285, 0.0447, 0.6778], ["Al", 0.2474, 0.3161, 0.4813], ["O", 0.426, 0.6547, 0.5981], ["O", 0.589, 0.1783, 0.648], ["Al", 0.5551, 0.8733, 0.3529], ["Al", 0.5561, 0.5151, 0.5098], ["O", 0.2941, 0.2595, 0.7124], ["Al", 0.8257, 0.6296, 0.8225], ["O", 0.4705, 0.5434, 0.8905], ["O", 0.1767, 0.4232, 0.8954], ["O", 0.6993, 0.0269, 0.3267], ["O", 0.849, 0.2277, 0.6465], ["O", 0.5827, 0.8177, 0.412], ["Al", 0.866, 0.7645, 0.7088], ["Al", 0.1525, 0.6528, 0.6026], ["O", 0.7315, 0.5838, 0.3162], ["O", 0.5057, 0.8975, 0.5006], ["O", 0.7337, 0.1671, 0.4273], ["O", 0.9264, 0.5579, 0.8304], ["O", 0.7103, 0.5157, 0.4918], ["Al", 0.6688, 0.0879, 0.7821], ["Mg", 0.0166, 0.8245, 0.5678], ["Al", 0.6413, 0.8073, 0.7502], ["O", 0.8191, 0.7005, 0.2183], ["Al", 0.2906, 0.6197, 0.3205], ["Al", 0.1587, 0.9228, 0.6578], ["O", 0.4414, 0.2323, 0.7982], ["Al", 0.85, 0.3374, 0.4375], ["O", 0.4616, 0.1052, 0.5512], ["O", 0.4259, 0.7842, 0.3093], ["O", 0.8605, 0.4936, 0.4102], ["O", 0.7347, 0.9071, 0.578], ["O", 0.2209, 0.3521, 0.6247], ["Al", 0.6541, 0.1329, 0.3636], ["Al", 0.3037, 0.2519, 0.7787], ["Al", 0.2952, 0.0856, 0.5572], ["Al", 0.3962, 0.8277, 0.7734], ["Al", 0.3769, 0.549, 0.775], ["Al", 0.5149, 0.983, 0.5557], ["O", 0.0813, 0.9863, 0.417], ["O", 0.5517, 0.6486, 0.7865], ["Al", 0.7095, 0.8297, 0.6398], ["O", 0.2707, 0.2316, 0.8951], ["O", 0.6852, 0.1186, 0.5646], ["O", 0.0615, 0.2499, 0.4742], ["O", 0.4686, 0.9123, 0.6179], ["Al", 0.7382, 0.5415, 0.4244], ["O", 0.3323, 0.4012, 0.8112], ["O", 0.1371, 0.5902, 0.3383], ["Al", 0.3038, 0.1944, 0.2855], ["O", 0.7848, 0.998, 0.6646], ["O", 0.6538, 0.2703, 0.3413], ["O", 0.8809, 0.8952, 0.3297], ["O", 0.4284, 0.412, 0.466], ["O", 0.5819, 0.9052, 0.7844], ["Mg", 0.137, 0.1762, 0.5894], ["O", 0.3754, 0.5243, 0.3485], ["O", 0.1378, 0.0037, 0.602], ["Al", 0.6072, 0.6074, 0.8451], ["O", 0.976, 0.6589, 0.5309], ["Al", 0.7511, 0.7322, 0.3448], ["O", 0.2286, 0.2973, 0.2649], ["Al", 0.3015, 0.3901, 0.8801], ["O", 0.19, 0.9165, 0.513], ["O", 0.3291, 0.5778, 0.2588], ["O", 0.5138, 0.4862, 0.5754], ["Al", 0.4133, 0.4173, 0.3926], ["Al", 0.6834, 0.7843, 0.4516], ["Al", 0.8902, 0.5142, 0.7448], ["O", 0.3526, 0.2231, 0.6013], ["O", 0.837, 0.637, 0.7529], ["O", 0.2574, 0.4372, 0.5295], ["O", 0.1322, 0.6776, 0.4405], ["Al", 0.6168, 0.9771, 0.447], ["O", 0.0583, 0.3948, 0.6962], ["O", 0.2433, 0.7074, 0.5437], ["Al", 0.468, 0.0126, 0.6751], ["O", 0.1069, 0.7715, 0.6239], ["Mg", 0.65, 0.5056, 0.6261], ["O", 0.5703, 0.7626, 0.6854], ["O", 0.7646, 0.9585, 0.4716], ["O", 0.6059, 0.1609, 0.8302], ["Al", 0.0481, 0.5589, 0.3943], ["O", 0.6377, 0.7762, 0.3171], ["Al", 0.1797, 0.3287, 0.6898], ["Al", 0.7954, 0.087, 0.6041], ["O", 0.3074, 0.6537, 0.7812], ["O", 0.2402, 0.6463, 0.6582], ["Al", 0.8856, 0.1513, 0.6999], ["O", 0.9484, 0.1432, 0.5661], ["O", 0.8264, 0.151, 0.7604], ["O", 0.5853, 0.4446, 0.3911], ["O", 0.8355, 0.4431, 0.6796], ["O", 0.6377, 0.3962, 0.2545], ["O", 0.8133, 0.8629, 0.745], ["O", 0.5331, 0.569, 0.2495], ["O", 0.1668, 0.9304, 0.8825], ["O", 0.6471, 0.8676, 0.2346], ["Al", 0.3902, 0.2291, 0.6656], ["O", 0.1457, 0.0705, 0.3062], ["Al", 0.0711, 0.2754, 0.407], ["Al", 0.033, 0.0134, 0.3595], ["O", 0.0366, 0.8891, 0.7046], ["O", 0.7582, 0.7075, 0.4128], ["Al", 0.5099, 0.7162, 0.2645], ["Al", 0.4477, 0.0837, 0.7936], ["Al", 0.6658, 0.3056, 0.6978], ["Al", 0.3546, 0.4784, 0.5879], ["Al", 0.7796, 0.9579, 0.2877], ["Al", 0.8586, 0.989, 0.5279], ["O", 0.2191, 0.156, 0.5124], ["O", 0.4272, 0.338, 0.3201], ["Al", 0.4198, 0.7523, 0.6518], ["Al", 0.1432, 0.7392, 0.5004], ["O", 0.6545, 0.4803, 0.8366], ["O", 0.027, 0.4798, 0.5928], ["O", 0.4061, 0.8547, 0.7072], ["O", 0.1569, 0.1065, 0.8016], ["Al", 0.1056, 0.9944, 0.481], ["Al", 0.6213, 0.2281, 0.5825], ["Mg", 0.0142, 0.0174, 0.7481], ["Al", 0.837, 0.4941, 0.5293], ["O", 0.7184, 0.4038, 0.5801], ["Al", 0.6861, 0.5689, 0.2492], ["O", 0.0165, 0.1647, 0.3537], ["O", 0.0421, 0.1621, 0.7023], ["O", 0.3384, 0.9206, 0.8059], ["Al", 0.6124, 0.3911, 0.3276], ["O", 0.7736, 0.7301, 0.8524], ["O", 0.5526, 0.1072, 0.7372], ["Al", 0.1847, 0.0809, 0.8658], ["O", 0.9166, 0.084, 0.2539], ["Mg", 0.035, 0.354, 0.5325], ["Al", 0.9492, 0.4008, 0.6497], ["Al", 0.3735, 0.4571, 0.2832], ["O", 0.956, 0.9155, 0.518], ["O", 0.5553, 0.3666, 0.6815], ["O", 0.5762, 0.675, 0.498], ["Al", 0.623, 0.3247, 0.8144], ["O", 0.732, 0.3624, 0.7624], ["Al", 0.0643, 0.1737, 0.286], ["O", 0.8804, 0.3793, 0.5025], ["O", 0.062, 0.5982, 0.7447], ["O", 0.2953, 0.4887, 0.7178], ["O", 0.7738, 0.7151, 0.649], ["O", 0.3958, 0.1552, 0.2443], ["O", 0.5196, 0.9862, 0.3915], ["H", 0.3603, 0.0693, 0.2279], ["H", 0.6517, 0.9152, 0.2033], ["H", 0.5704, 0.3145, 0.2375], ["H", 0.9065, 0.7395, 0.2339], ["H", 0.0196, 0.6055, 0.8188], ["H", 0.2044, 0.8951, 0.8575], ["H", 0.4837, 0.5919, 0.923], ["H", 0.1704, 0.4992, 0.8839]]}, "structure_after_r2scan": {"lattice_angstrom": [[11.46, 0.0, 0.0], [-5.73, 9.924, 0.0], [0.0, 0.0, 25.935]], "sites_fractional": [["Mo", 0.162, 0.7288, 0.0599], ["Se", 0.829, 0.3952, 0.9953], ["Se", 0.8279, 0.3943, 0.1238], ["Mo", 0.3284, 0.0618, 0.0594], ["Se", 0.9952, 0.7282, 0.9956], ["Se", 0.9955, 0.7274, 0.124], ["Mo", 0.1601, 0.2277, 0.0603], ["Se", 0.8283, 0.8944, 0.9957], ["Se", 0.8281, 0.8945, 0.1244], ["Mo", 0.3266, 0.5613, 0.0603], ["Se", 0.9944, 0.2276, 0.9957], ["Se", 0.9942, 0.228, 0.1245], ["Mo", 0.4947, 0.8954, 0.0596], ["Se", 0.1609, 0.5625, 0.9961], ["Se", 0.1604, 0.5612, 0.1245], ["Mo", 0.4943, 0.394, 0.0592], ["Se", 0.1588, 0.0603, 0.9966], ["Se", 0.1615, 0.0611, 0.1242], ["Mo", 0.6622, 0.7282, 0.06], ["Se", 0.3264, 0.395, 0.9971], ["Se", 0.3281, 0.3945, 0.1242], ["Mo", 0.8286, 0.061, 0.06], ["Se", 0.4944, 0.7275, 0.9962], ["Se", 0.494, 0.7276, 0.1236], ["Mo", 0.6618, 0.2286, 0.0592], ["Se", 0.3282, 0.895, 0.9955], ["Se", 0.3289, 0.896, 0.1239], ["Mo", 0.8291, 0.5613, 0.0598], ["Se", 0.4947, 0.2279, 0.9947], ["Se", 0.4956, 0.2287, 0.123], ["Mo", 0.9937, 0.8934, 0.0603], ["Se", 0.663, 0.5617, 0.9957], ["Se", 0.6601, 0.5591, 0.123], ["Mo", 0.9948, 0.3945, 0.0598], ["Se", 0.6622, 0.0615, 0.9956], ["Se", 0.6617, 0.0622, 0.1236], ["O", 0.2422, 0.3056, 0.4096], ["Mg", 0.4166, 0.6935, 0.525], ["Al", 0.1825, 0.5567, 0.7217], ["O", 0.0051, 0.377, 0.4052], ["O", 0.3309, 0.0385, 0.6781], ["Al", 0.25, 0.3096, 0.4817], ["O", 0.4262, 0.6474, 0.6], ["O", 0.5937, 0.1723, 0.6489], ["Al", 0.5567, 0.8674, 0.3533], ["Al", 0.5572, 0.5072, 0.5103], ["O", 0.2959, 0.2528, 0.714], ["Al", 0.8335, 0.6276, 0.8264], ["O", 0.4733, 0.5482, 0.89], ["O", 0.1798, 0.4269, 0.8944], ["O", 0.6995, 0.0214, 0.3267], ["O", 0.8531, 0.2211, 0.6466], ["O", 0.5867, 0.8118, 0.4118], ["Al", 0.87, 0.7599, 0.7114], ["Al", 0.1558, 0.6467, 0.6043], ["O", 0.7317, 0.5793, 0.316], ["O", 0.5071, 0.89, 0.5012], ["O", 0.7353, 0.1604, 0.4277], ["O", 0.9363, 0.5629, 0.8406], ["O", 0.7115, 0.5083, 0.4917], ["Al", 0.6725, 0.0854, 0.7835], ["Mg", 0.0186, 0.8174, 0.5686], ["Al", 0.6459, 0.8047, 0.7515], ["O", 0.8129, 0.6989, 0.2166], ["Al", 0.2903, 0.6135, 0.3211], ["Al", 0.1608, 0.9158, 0.6587], ["O", 0.4459, 0.2303, 0.7992], ["Al", 0.8519, 0.3307, 0.4379], ["O", 0.4628, 0.0981, 0.5527], ["O", 0.4263, 0.7777, 0.3104], ["O", 0.8624, 0.4873, 0.4105], ["O", 0.7377, 0.8988, 0.5792], ["O", 0.2231, 0.3459, 0.6257], ["Al", 0.6543, 0.1266, 0.3641], ["Al", 0.3076, 0.2495, 0.7805], ["Al", 0.2972, 0.0798, 0.558], ["Al", 0.3998, 0.8239, 0.7747], ["Al", 0.3825, 0.5459, 0.7754], ["Al", 0.5155, 0.975, 0.5563], ["O", 0.0839, 0.9803, 0.4173], ["O", 0.5571, 0.6462, 0.7873], ["Al", 0.7116, 0.8231, 0.6413], ["O", 0.2782, 0.236, 0.8961], ["O", 0.6863, 0.1102, 0.5654], ["O", 0.0642, 0.2441, 0.475], ["O", 0.4707, 0.906, 0.619], ["Al", 0.7393, 0.5346, 0.4242], ["O", 0.3365, 0.3992, 0.812], ["O", 0.1375, 0.5863, 0.3389], ["Al", 0.3042, 0.1887, 0.2849], ["O", 0.7859, 0.9914, 0.6658], ["O", 0.6519, 0.263, 0.3416], ["O", 0.8823, 0.89, 0.3303], ["O", 0.4305, 0.4037, 0.4664], ["O", 0.5861, 0.9025, 0.7856], ["Mg", 0.1386, 0.169, 0.5908], ["O", 0.3745, 0.5175, 0.3487], ["O", 0.1392, 0.9958, 0.603], ["Al", 0.6133, 0.6069, 0.8462], ["O", 0.9778, 0.6515, 0.5319], ["Al", 0.7524, 0.7275, 0.3451], ["O", 0.2283, 0.2908, 0.2647], ["Al", 0.3053, 0.3934, 0.8809], ["O", 0.1915, 0.9089, 0.5139], ["O", 0.3279, 0.5721, 0.2592], ["O", 0.5166, 0.4801, 0.5762], ["Al", 0.4143, 0.4105, 0.3927], ["Al", 0.6851, 0.7772, 0.4523], ["Al", 0.891, 0.5081, 0.744], ["O", 0.3523, 0.2165, 0.6024], ["O", 0.845, 0.6338, 0.7562], ["O", 0.2621, 0.4327, 0.5299], ["O", 0.1352, 0.6664, 0.4424], ["Al", 0.6184, 0.97, 0.4475], ["O", 0.0605, 0.3885, 0.6972], ["O", 0.2462, 0.7026, 0.5456], ["Al", 0.4715, 0.0077, 0.676], ["O", 0.1076, 0.7636, 0.6254], ["Mg", 0.6522, 0.4985, 0.6272], ["O", 0.5729, 0.7569, 0.687], ["O", 0.7653, 0.9511, 0.4728], ["O", 0.6105, 0.1591, 0.8313], ["Al", 0.0493, 0.5517, 0.3951], ["O", 0.6404, 0.7723, 0.3162], ["Al", 0.1818, 0.3227, 0.6909], ["Al", 0.797, 0.0791, 0.6049], ["O", 0.3123, 0.65, 0.7815], ["O", 0.2418, 0.6422, 0.661], ["Al", 0.8878, 0.1453, 0.7006], ["O", 0.95, 0.1345, 0.567], ["O", 0.8293, 0.1495, 0.7608], ["O", 0.5864, 0.4386, 0.3909], ["O", 0.8374, 0.4363, 0.6799], ["O", 0.6392, 0.3931, 0.254], ["O", 0.8177, 0.8592, 0.7468], ["O", 0.5319, 0.5634, 0.2497], ["O", 0.1716, 0.9326, 0.8862], ["O", 0.6426, 0.8633, 0.2342], ["Al", 0.3904, 0.2225, 0.6666], ["O", 0.1465, 0.0642, 0.306], ["Al", 0.0726, 0.2681, 0.4078], ["Al", 0.0353, 0.0069, 0.3596], ["O", 0.0408, 0.8838, 0.7064], ["O", 0.76, 0.701, 0.4131], ["Al", 0.5088, 0.7103, 0.2648], ["Al", 0.4515, 0.0812, 0.7952], ["Al", 0.6666, 0.298, 0.6992], ["Al", 0.357, 0.4717, 0.5888], ["Al", 0.7785, 0.9513, 0.2873], ["Al", 0.8606, 0.9809, 0.5287], ["O", 0.221, 0.1488, 0.5128], ["O", 0.4277, 0.3325, 0.3197], ["Al", 0.4219, 0.7466, 0.6536], ["Al", 0.1455, 0.7319, 0.5017], ["O", 0.659, 0.4781, 0.839], ["O", 0.0316, 0.474, 0.594], ["O", 0.4113, 0.8515, 0.7086], ["O", 0.161, 0.1048, 0.8043], ["Al", 0.1081, 0.9873, 0.4814], ["Al", 0.624, 0.2209, 0.5834], ["Mg", 0.0202, 0.0133, 0.7499], ["Al", 0.8378, 0.4873, 0.5293], ["O", 0.7206, 0.3968, 0.5805], ["Al", 0.6858, 0.5654, 0.2491], ["O", 0.0185, 0.1585, 0.354], ["O", 0.0442, 0.1556, 0.7033], ["O", 0.3435, 0.918, 0.8072], ["Al", 0.6131, 0.3855, 0.3271], ["O", 0.7792, 0.7289, 0.8541], ["O", 0.556, 0.1046, 0.7383], ["Al", 0.1903, 0.0828, 0.8689], ["O", 0.9166, 0.0762, 0.254], ["Mg", 0.0378, 0.3488, 0.533], ["Al", 0.9519, 0.3937, 0.6503], ["Al", 0.3726, 0.451, 0.2831], ["O", 0.958, 0.9077, 0.5183], ["O", 0.5563, 0.3587, 0.6824], ["O", 0.5773, 0.667, 0.4983], ["Al", 0.6269, 0.3227, 0.8163], ["O", 0.7344, 0.3605, 0.7636], ["Al", 0.0642, 0.1661, 0.2859], ["O", 0.882, 0.3728, 0.5029], ["O", 0.061, 0.5841, 0.7498], ["O", 0.2971, 0.4819, 0.7192], ["O", 0.7765, 0.7092, 0.6517], ["O", 0.3962, 0.151, 0.243], ["O", 0.5209, 0.9793, 0.3922], ["H", 0.3618, 0.0648, 0.2268], ["H", 0.641, 0.9129, 0.2046], ["H", 0.5725, 0.3114, 0.2367], ["H", 0.903, 0.7449, 0.2301], ["H", 0.0216, 0.5973, 0.8225], ["H", 0.2063, 0.8915, 0.8627], ["H", 0.4817, 0.6037, 0.9198], ["H", 0.1587, 0.4887, 0.8778]]}, "definitions": "The barrier for holes is the channel's valence edge less the insulator's, and that for electrons is the insulator's conduction edge less the channel's. By our own rule, the glass's valence edge passes over one filled level for every 20 anions, which in oxides usually puts it 0.2 to 0.7 eV under the highest, and with nitrogen can put it further. Its conduction edge passes over up to as many empty levels that are spread over fewer than ten atoms.", "run_times": ["r²SCAN and HSE06 on the channel in our DFT code, 2 runs (3 to 12 atoms): 10 to 58 s each on 16 vCPUs (AMD EPYC).", "melt, quench and vibrations of the glass with PET-MAD, 6 runs (125 atoms): 3,907 to 4,171 s each on 4 vCPUs (AMD EPYC).", "r²SCAN relaxation of the glass in our DFT code, 6 runs (125 atoms): 93 to 195 s each on 16 vCPUs (AMD EPYC).", "levels of the glass in our DFT code, once with HSE06 and twice with dielectric-dependent PBE0, 6 runs (125 atoms): 194 to 330 s each on 16 vCPUs (AMD EPYC).", "melt and quench of the film with PET-MAD, 16 runs (159 atoms): 2,422 to 4,992 s each on 4 vCPUs (AMD EPYC).", "relaxation of the sheet on the film with PET-MAD and D3, 16 runs (195 atoms): 284 to 959 s each on 4 vCPUs (AMD EPYC, Intel Xeon).", "r²SCAN+rVV10 relaxation of the stack in our DFT code, 16 runs (195 atoms): 62 to 202 s each on 16 vCPUs (AMD EPYC, Intel Xeon)."]}